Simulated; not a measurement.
{"formula": "Pm2O3", "space_group": "P-3m1", "property": "dielectric response", "method": {"name": "r²SCAN perturbation theory, at 0 K", "program": "our DFT code", "known_error": "In our tests against measurements, in r²SCAN, electronic permittivities of main-group and closed-shell compounds were typically 4% too high (65 crystals), and static ones from 20 to 40 were 16% off (20, mostly measured at room temperature); in oxides with 4f in the core, three electronic ones were within 7% and four static ones under 30 were 1 to 22% off."}, "notes": ["The indices and the reflectance, at normal incidence, hold well below the gap and above the vibrations, and the polarisability is by Clausius and Mossotti's relation. A single permittivity is a mean over directions, and the single index and the reflectance follow from the mean electronic permittivity. The principal indices are listed lowest first, and the birefringence is their spread.", "Tensors have x along a and y in the plane of a and b, and a Born tensor is that of the atom at its site's listed position, with a row for each direction of the field. An element's sites are numbered in the structure's order.", "The listed frequencies are harmonic, at Γ and transverse, with each degenerate set given once. Stability away from Γ wasn't calculated.", "The remaining notes are on the crystal's structure and ground state.", "A real form can lie above another if it is made at high pressure or temperature. DFT can also misrank two forms, as r²SCAN puts rutile above anatase, and hcp Co above bcc.", "Pm is calculated as trivalent, with its 4f electrons held in the core, so their moment and levels are left out. Its PAW file is pslibrary's, regenerated with an added f projector that was set by agreement with VASP.", "The gap in r²SCAN is usually too narrow, but the 4f levels that are left out, above all Pr's and Tb's, can really lie inside a wide gap, and make the real one narrower still."], "caution": "The crystal's structure or ground state is in some doubt; see the notes after the results.", "values": {"static_permittivity": 20.0, "electronic_permittivity": 4.36, "ionic_permittivity": 15.7, "refractive_index": 2.09, "principal_refractive_indices": [2.063, 2.1, 2.1], "birefringence": 0.037, "reflectance_below_the_gap": 0.124, "electronic_polarisability_Å3_per_formula_unit": 9.49, "static_permittivity_tensor": [[20.5, 0, 0], [0, 20.5, 0], [0, 0, 19.1]], "electronic_permittivity_tensor": [[4.41, 0, 0], [0, 4.41, 0], [0, 0, 4.25]], "born_charges_e": [{"site": "Pm", "mean": 3.9, "tensor": [[4.02, 0, 0], [0, 4.02, 0], [0, 0, 3.66]]}, {"site": "O1", "mean": -2.57, "tensor": [[-2.63, 0, 0], [0, -2.63, 0], [0, 0, -2.46]]}, {"site": "O2", "mean": -2.61, "tensor": [[-2.7, 0, 0], [0, -2.7, 0], [0, 0, -2.43]]}], "infrared_active_frequencies_cm-1": [208, 233, 434, 469], "permittivity_that_each_adds": [9.17, 4.87, 1.53, 0.09], "other_optical_frequencies_cm-1": [108, 201, 444, 474], "highest_polar_longitudinal_frequency_cm-1": 599}, "structure": {"cell": {"a": 3.812, "c": 5.983}, "sites": [["Pm", "2d", "1/3", "2/3", 0.2481], ["O", "1a", 0, 0, 0], ["O", "2d", "1/3", "2/3", 0.6455]], "relaxed_in": "r²SCAN", "starting_structure": "a calculated one from the Materials Project"}, "ground_state": {"method": "r²SCAN", "program": "our DFT code", "energy_above_hull_meV_per_atom": 11, "magnetic_order_without_4f_moments": "none"}, "repeats": [{"of": "the dielectric response", "report": ["VASP calculated the response to a field from finite fields, and the vibrations at Γ from displacements in r²SCAN, for the crystal as our DFT code relaxed it.", "Electronic permittivity ε∞, with the ions held: 4.38 in the plane of a and b and 4.25 along c, with a mean of 4.34. Well below the gap and above the vibrations, the mean gives a refractive index of 2.083, and the birefringence is 0.033, with the lower index for a field along c.", "Born charges in e, as means over directions: Pm +3.90, O1 −2.56, O2 −2.62.", "Static permittivity, with the ions free and the cell held: 21.0 in the plane of a and b and 19.7 along c, with a mean of 20.5. Of the 16.2 that the ions add to the mean, 9.49 comes from the vibration at 205 cm⁻¹ (kinetic energy 91% O), 5.06 from that at 229 cm⁻¹ (87% O and 13% Pm) and 1.56 from that at 426 cm⁻¹ (94% O). The polar vibrations' mean frequency, weighted by what each adds and taken over inverse squares, is 221 cm⁻¹.", "Optical vibrations at Γ, without the longitudinal shift, in cm⁻¹: 107 (×2), 198, 205* (×2), 229*, 426* (×2), 441, 466 (×2), 467*. Those marked * are infrared-active. The lowest one's kinetic energy is 97% Pm, and the highest one's 99% O. With the field that a long polar wave brings, the highest frequency in any direction is 595 cm⁻¹, and that vibration's kinetic energy is 87% O and 13% Pm.", "VASP's response to a field is on a fixed k-mesh, and unlike our DFT code's has no test of its own error. We set its finite fields up to 2.5 times as strong as those from which VASP warns of tunnelling.", "The f projector that our DFT code uses for Pm was set by agreement with VASP, so the two codes aren't wholly independent here."]}], "notes_on_the_results": {"notes": ["Of the 15.7 that the ions add to the mean permittivity, 9.17 comes from the vibration at 208 cm⁻¹ (kinetic energy 92% O), 4.87 from that at 233 cm⁻¹ (87% O and 13% Pm) and 1.53 from that at 434 cm⁻¹ (94% O). The polar vibrations' mean frequency, weighted by what each adds and taken over inverse squares, is 224 cm⁻¹.", "The lowest optical vibration's kinetic energy is 97% Pm, and the highest one's 97% O.", "The structure's symmetry forbids piezoelectricity.", "The remaining notes are on the crystal's structure and ground state.", "The crystal lies 11 meV per atom above another structure of this formula, one from the Materials Project in space group Ia-3."]}, "run_times": {"this_property": ["Our DFT code, r²SCAN DFPT Γ-point phonons, permittivity and Born charges with their ground state (5 atoms, 144 k-points, 144-point k-mesh for the field's response in a reduced basis, 864-point k-mesh for the sum of the electric susceptibility): 57 s on 4 vCPUs (AMD EPYC)."]}}